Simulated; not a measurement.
{"formula": "CsIrO4", "space_group": "I4_1/a", "property": "electric field gradients and quadrupole couplings", "method": {"name": "r²SCAN", "program": "dft", "known_error": "These runs use the DFT code's usual PAW data, as the ground state did."}, "notes": ["The gradients are for atoms at rest. Vzz is the tensor's principal value of largest size. A coupling is the size of eQVzz/h, for the isotope's tabulated quadrupole moment Q (Stone, IAEA, INDC(NDS)-0833, 2021).", "Spin–orbit coupling is left out, which can move the gradients at and beside Ir. In our tests it moved some heavy elements' by next to nothing, and Bi's in Bi₂Se₃ by over half.", "The gradients are those of the magnetic state, whose order, uneven filling of the orbitals or slight distortion can give a site a gradient or an asymmetry that the structure's symmetry forbids. Where it makes a site's atoms differ, the largest is given. An NQR line leaves out the hyperfine field of that order, which would split it.", "The gradient at Ir depends on how its open d shell is filled, which spin–orbit coupling, left out here, can change. In our tests on four salts of Fe with nearly degenerate d orbitals, the splittings were mostly 1.6 to 3 times too large.", "The remaining notes are on the crystal's structure and ground state.", "The magnetic orders were compared without spin–orbit coupling, which is strong on Ir, and can change which is lowest.", "r²SCAN can choose the wrong magnetic order, or give one to a crystal that really has none."], "caution": "The crystal's structure or ground state is in some doubt; see the notes after the results.", "structure": {"origin_choice": 2, "cell": {"a": 6.095, "c": 13.894}, "sites": [["Cs", "4a", 0, 0.25, 0.125], ["Ir", "4b", 0, 0.25, 0.625], ["O", "16f", 0.1018, 0.0355, 0.6973]], "relaxed_in": "r²SCAN", "starting_structure": "a calculated one, made by putting other elements into a structure from the Materials Project or the Crystallography Open Database and relaxing it with the learned potential PET-OMat"}, "values": {"sites": {"Cs": {"Vzz_1e21_V_per_m2": -1.81, "asymmetry": 0.02, "isotope": "133Cs", "quadrupole_coupling_size_MHz": 0.151, "highest_NQR_line_MHz": 0.032}, "Ir": {"Vzz_1e21_V_per_m2": 2.45, "asymmetry": 0.02, "Vzz_axis": "along c", "isotope": "191Ir", "quadrupole_coupling_size_MHz": 48.3, "highest_NQR_line_MHz": 24.1}, "O": {"Vzz_1e21_V_per_m2": 11.5, "asymmetry": 0.02, "isotope": "17O", "quadrupole_coupling_size_MHz": 7.14, "highest_NQR_line_MHz": 2.14}}}, "ground_state": {"method": "r²SCAN", "program": "dft", "energy_above_hull_meV_per_atom": 94, "magnetic_order": "antiferromagnetic"}, "notes_on_the_results": {"notes": ["By Löwdin's projections in the DFT code, Ir's d orbitals hold 6.49 electrons, and dxy + dx²−y² − (dxz + dyz)/2 − dz² is 0.00, with z along the axis of Vzz. These counts move charge from anions to cations, so they compare only between sites with like neighbours, and to about 0.03 electron. A positive imbalance makes Vzz more positive, but uneven p orbitals, which aren't counted, often outweigh it.", "The gradient at Ir is less sure than the known error says.", "The remaining notes are on the crystal's structure and ground state.", "Another structure of this formula, one from Alexandria in space group C2/c, lies 75 meV per atom below the crystal.", "Without a U, the gap in r²SCAN of a compound with moments on an open d shell can be several times too narrow."]}, "run_times": {"this_property": ["r²SCAN single point with electric field gradients (24 atoms, 108 k-points, spin-polarised): 49 s on 16 vCPUs (Intel Xeon).", "r²SCAN single point (24 atoms, 108 k-points, spin-polarised): 92 s on 16 vCPUs (Intel Xeon).", "Together these used 38 vCPU-minutes."]}}